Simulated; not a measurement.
{"material": "amorphous Si₅₀Al₂₄B₁₇Mg₉ oxide", "family": "silicate glasses and oxynitrides", "design": {"base": "Si", "second": "Al", "second_percent": 24, "third": "B", "third_percent": 17, "fourth": "Mg", "fourth_percent": 9, "nitrogen": 0}, "nominal_atomic_percent": {"Al": 8.87, "B": 6.28, "Mg": 3.33, "O": 63.03, "Si": 18.48}, "method": "One cell of this glass, which learned potentials quenched from the melt and DFT then relaxed. One cell's values scatter about the glass's. Springs kept the hot anions from pairing. So fast a quench leaves more disorder than a real glass has, and the composition may really crystallise or unmix. VASP then calculated the cells in r²SCAN+rVV10 at one k-point, without spin. A cell counts as relaxed if no force is over 0.15 eV/Å. A learned potential proposes how the ions follow a strain or a field, and directions in which it slides are pinned. That can leave one cell's modulus a fifth too high. The moduli are Voigt's averages, an upper bound. Neighbours are counted within 1.32 times the cation's usual distance to its three nearest anions, and their means are over the cations. The mean bond length averages each kind of bond's median. The formation energy is from the elements' crystals and molecules, whose runs had their own cutoff and k-meshes, with no correction. The electrons' responses are plain r²SCAN's. The spectrum is of independent electrons on a finer mesh, with the empty bands raised by HSE06's shift. Tauc's line is fitted where α is 30,000 to 200,000 per cm, and no gap is given where it ends well below the cells' lowest transitions. The index is at 633 nm, from ε∞ in a finite field, with that spectrum's dispersion.", "check_against_measurements": {"summary": "Against measurements on dense films and bulk glasses of oxides and oxynitrides, this method's mean error, and its root-mean-square error in a change, were: density 1% low and 5% (45 cases); Young's modulus 18% low and 21% (29 cases); index 1% high and 3% (34 cases); dielectric constant κ 3% low and 37% (76 cases); Tauc gap 13% low and 23% (31 cases, and 1 with no value). Over amorphous materials of all sorts, they were 1% high and 2% for 50 bond lengths, and 1% high and 13% for 53 coordination numbers. No formation energy or thermal conductivity was compared.", "properties": {"density": {"bar": "met", "least_change_taken_as_resolved": "12%"}, "Young's modulus": {"bar": "missed, with an error in a change of 21% (23% among films), against a bar of 11% and 64% for predicting no change", "least_change_taken_as_resolved": "26%"}, "refractive index": {"bar": "missed, with an error in a change of 4.1% among films, against a bar of 3.5% and 19% for predicting no change", "least_change_taken_as_resolved": "7%"}, "dielectric constant κ": {"bar": "missed, with an error in a change of 37% (45% among films), against a bar of 15% and 90% for predicting no change", "least_change_taken_as_resolved": "57%"}, "Tauc gap": {"bar": "missed, with an error in a change of 23%, against a bar of 9% and 39% for predicting no change", "least_change_taken_as_resolved": "26%"}, "mean bond length": {"bar": "missed, with an error in a change of 2.7% among films, against a bar of 2% and 22% for predicting no change", "least_change_taken_as_resolved": "4%"}, "mean coordination number": {"bar": "missed, with an error in a change of 13% (15% among films), against a bar of 10% and 69% for predicting no change", "least_change_taken_as_resolved": "17%"}}}, "atoms_in_the_cell": {"Al": 10, "B": 6, "Mg": 3, "O": 65, "Si": 19}, "density_g_per_cm3": 2.519, "youngs_modulus_gpa": 87.224, "mean_coordination": 4.079, "mean_bond_length_angstrom": 1.687, "formation_energy_ev_per_atom": -2.951, "bulk_modulus_gpa": 57.678, "shear_modulus_gpa": 34.947, "failures": [], "structure_from_the_learned_potential": {"cubic_cell_side_angstrom": 10.974, "positions_angstrom": {"Al": [[8.732, 5.144, 9.342], [1.978, 7.058, 10.28], [5.377, 5.437, 5.91], [6.696, 10.511, 5.227], [0.018, 5.496, 0.578], [10.525, 8.355, 0.819], [5.147, 1.407, 3.487], [0.603, 0.622, 1.007], [2.79, 9.324, 0.845], [3.085, 3.913, 4.112]], "B": [[9.027, 9.245, 8.204], [7.778, 7.447, 9.339], [9.565, 6.897, 2.919], [5.635, 6.621, 8.551], [5.517, 10.061, 7.927], [3.053, 1.349, 1.262]], "Mg": [[7.631, 7.059, 1.271], [9.575, 9.674, 5.269], [3.733, 4.958, 8.943]], "O": [[1.094, 8.64, 1.862], [8.76, 8.775, 1.266], [0.768, 0.673, 2.74], [8.512, 2.902, 1.296], [0.495, 9.634, 4.387], [8.999, 6.647, 5.721], [3.171, 3.202, 8.916], [9.662, 8.652, 7.129], [9.839, 4.436, 10.52], [3.24, 7.282, 0.546], [4.142, 4.815, 0.217], [6.051, 2.078, 7.573], [4.285, 9.528, 8.317], [4.419, 7.988, 3.942], [8.432, 2.699, 6.594], [2.639, 2.559, 0.713], [2.776, 9.929, 3.602], [8.737, 0.401, 2.228], [10.53, 1.795, 5.407], [6.45, 1.777, 2.417], [3.779, 1.82, 6.746], [10.706, 1.882, 0.252], [2.569, 0.509, 8.765], [7.954, 10.856, 10.77], [6.412, 6.577, 5.194], [1.869, 0.859, 5.172], [2.328, 0.19, 0.727], [4.309, 9.368, 1.634], [2.33, 9.072, 10.117], [2.841, 4.502, 2.496], [6.253, 10.623, 8.948], [4.277, 2.679, 4.404], [1.628, 3.519, 4.969], [8.257, 6.723, 3.267], [8.649, 8.495, 9.29], [8.826, 10.562, 8.21], [10.886, 4.135, 1.713], [5.478, 10.402, 3.79], [5.981, 9.908, 6.69], [5.804, 6.703, 1.369], [7.962, 6.496, 10.309], [6.801, 7.335, 8.383], [8.023, 1.828, 9.1], [6.017, 1.244, 5.16], [10.4, 7.608, 3.705], [1.748, 9.084, 7.709], [3.859, 5.497, 4.844], [2.341, 6.601, 8.611], [0.569, 6.983, 6.612], [7.791, 8.869, 4.815], [3.119, 7.496, 6.21], [7.523, 4.257, 8.536], [0.264, 7.188, 10.667], [1.936, 7.182, 3.913], [1.291, 2.256, 7.314], [9.662, 6.104, 8.232], [5.011, 5.899, 7.592], [8.427, 0.259, 5.346], [1.715, 5.169, 0.077], [10.505, 10.204, 0.516], [5.801, 3.837, 5.973], [4.998, 6.599, 9.76], [9.938, 6.636, 1.627], [8.544, 2.462, 3.895], [3.879, 1.157, 2.256]], "Si": [[9.993, 3.215, 0.747], [7.768, 7.251, 4.824], [5.205, 2.332, 6.108], [4.632, 6.4, 0.395], [4.325, 9.444, 3.22], [8.888, 10.386, 0.974], [9.962, 6.978, 6.96], [7.707, 0.272, 9.231], [0.897, 8.298, 3.47], [1.527, 10.928, 3.933], [8.925, 1.834, 5.335], [1.941, 7.523, 7.301], [2.758, 1.991, 8.0], [2.765, 9.894, 8.716], [7.447, 2.783, 7.889], [8.008, 1.902, 2.474], [2.782, 4.177, 0.944], [3.354, 7.048, 4.68], [1.091, 2.213, 5.715]]}}, "structure_relaxed_by_dft": {"cubic_cell_side_angstrom": 10.931, "positions_angstrom": {"Al": [[8.688, 5.115, 9.31], [1.961, 7.03, 10.225], [5.358, 5.413, 5.904], [6.68, 10.446, 5.198], [0.02, 5.468, 0.563], [10.469, 8.31, 0.809], [5.129, 1.398, 3.476], [0.605, 0.6, 0.976], [2.775, 9.251, 0.831], [3.085, 3.916, 4.09]], "B": [[9.022, 9.222, 8.195], [7.766, 7.43, 9.318], [9.531, 6.856, 2.916], [5.614, 6.635, 8.525], [5.492, 9.993, 7.888], [3.045, 1.323, 1.257]], "Mg": [[7.601, 7.011, 1.283], [9.552, 9.643, 5.258], [3.726, 4.96, 8.917]], "O": [[1.09, 8.608, 1.848], [8.712, 8.729, 1.297], [0.776, 0.662, 2.709], [8.495, 2.881, 1.291], [0.51, 9.602, 4.376], [8.961, 6.604, 5.703], [3.137, 3.211, 8.901], [9.634, 8.618, 7.106], [9.799, 4.407, 10.473], [3.202, 7.261, 0.561], [4.142, 4.807, 0.186], [6.011, 2.042, 7.549], [4.249, 9.482, 8.284], [4.424, 7.942, 3.881], [8.397, 2.696, 6.591], [2.651, 2.534, 0.692], [2.794, 9.883, 3.601], [8.698, 0.398, 2.257], [10.488, 1.801, 5.368], [6.409, 1.794, 2.391], [3.741, 1.83, 6.729], [10.678, 1.86, 0.208], [2.536, 0.515, 8.737], [7.9, 10.819, 10.759], [6.373, 6.563, 5.191], [1.875, 0.877, 5.142], [2.327, 0.166, 0.712], [4.309, 9.348, 1.587], [2.295, 9.02, 10.063], [2.855, 4.479, 2.468], [6.232, 10.55, 8.913], [4.265, 2.674, 4.397], [1.626, 3.534, 4.949], [8.219, 6.671, 3.261], [8.654, 8.465, 9.281], [8.81, 10.539, 8.208], [10.875, 4.099, 1.696], [5.513, 10.346, 3.731], [5.951, 9.832, 6.648], [5.772, 6.685, 1.396], [7.929, 6.465, 10.285], [6.787, 7.337, 8.357], [7.967, 1.842, 9.095], [5.976, 1.217, 5.141], [10.353, 7.589, 3.698], [1.713, 9.064, 7.657], [3.85, 5.471, 4.832], [2.34, 6.584, 8.559], [0.577, 6.943, 6.559], [7.772, 8.835, 4.787], [3.128, 7.504, 6.169], [7.447, 4.262, 8.511], [0.252, 7.151, 10.615], [1.936, 7.135, 3.89], [1.259, 2.258, 7.291], [9.625, 6.078, 8.211], [4.993, 5.885, 7.577], [8.391, 0.262, 5.337], [1.715, 5.144, 0.053], [10.446, 10.154, 0.516], [5.795, 3.816, 5.968], [4.964, 6.643, 9.731], [9.908, 6.589, 1.624], [8.48, 2.479, 3.897], [3.841, 1.142, 2.281]], "Si": [[9.972, 3.188, 0.727], [7.735, 7.216, 4.807], [5.171, 2.317, 6.082], [4.611, 6.398, 0.404], [4.337, 9.408, 3.173], [8.834, 10.338, 0.999], [9.931, 6.942, 6.933], [7.667, 0.28, 9.216], [0.898, 8.261, 3.457], [1.542, 10.89, 3.909], [8.882, 1.836, 5.325], [1.94, 7.504, 7.251], [2.725, 1.996, 7.985], [2.732, 9.858, 8.676], [7.39, 2.782, 7.873], [7.969, 1.903, 2.472], [2.785, 4.152, 0.913], [3.362, 7.026, 4.648], [1.084, 2.222, 5.687]]}}, "run_times": ["melt and quench on the learned potential PET-MAD-S 1.6 (with VASP's single points, to correct its pressure), 6 runs (97 to 103 atoms): 3,568 to 6,726 s each on 4 vCPUs (AMD EPYC, Intel Xeon).", "r²SCAN+rVV10 relaxation in VASP, 6 runs (97 to 103 atoms): 281 to 824 s each on 16 vCPUs (AMD EPYC).", "r²SCAN response to a field in VASP, 4 runs (97 to 103 atoms): 1,480 to 1,674 s each on 16 vCPUs (AMD EPYC, Intel Xeon).", "r²SCAN response to a field in VASP (again, by damped steps, as the Born charges had missed their sum rule) (103 atoms): 1,852 s on 16 vCPUs (AMD EPYC).", "r²SCAN+rVV10 force constants in VASP, 4 runs (97 to 103 atoms): 469 to 859 s each on 16 vCPUs (AMD EPYC, Intel Xeon).", "r²SCAN+rVV10 elastic constants in VASP, 5 runs (97 to 103 atoms): 669 to 1,261 s each on 16 vCPUs (AMD EPYC, Intel Xeon).", "HSE06 levels in VASP, 4 runs (97 to 103 atoms): 132 to 169 s each on 16 vCPUs (AMD EPYC, Intel Xeon).", "r²SCAN optical spectrum in VASP, 4 runs (97 to 103 atoms): 477 to 687 s each on 16 vCPUs (AMD EPYC, Intel Xeon).", "r²SCAN+rVV10 elastic constants in VASP, with no result: 811 s on 16 vCPUs (AMD EPYC)."]}